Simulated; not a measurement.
{"formula": "NiIr2", "space_group": "Cmcm", "property": "Bader charges", "method": {"name": "r²SCAN, with Bader's analysis of the density", "program": "our DFT code", "known_error": "In our tests on over 100 crystals, our DFT code's and VASP's mean charges of an element differed by 0.01 e in the median, and by about 0.3 e at most, in perchlorates, where our DFT code's match a calculation with all the electrons."}, "notes": ["A Bader charge is not an oxidation state: in a salt it's usually smaller, and in an alloy it also counts how the atoms share the space.", "Our own script averages the atoms' charges, and gives any maximum of the density on a bond between two like atoms of a non-metal or metalloid to those atoms.", "Electrons between the atoms, as in an electride, count as an atom's unless the density has a maximum there.", "The values leave out spin–orbit coupling."], "caution": "The crystal's structure or ground state is in some doubt; see the notes after the results.", "structure": {"cell": {"a": 7.895, "b": 4.563, "c": 4.359}, "sites": [["Ni", "4c", 0, 0.1717, 0.25], ["Ir", "8g", 0.1635, 0.6745, 0.25]], "relaxed_in": "r²SCAN", "starting_structure": "a calculated one from the Alexandria database"}, "values": {"mean_charges_e": {"Ni": 0.28, "Ir": -0.14}, "mean_basin_volumes_Å3": {"Ni": 9.6, "Ir": 14.8}}, "ground_state": {"method": "r²SCAN", "program": "our DFT code", "energy_above_hull_meV_per_atom": 71, "magnetic_order": "antiferromagnetic", "kind_of_order_is_decided_in_this_method": false}, "notes_on_the_results": {"notes": ["The remaining notes are on the crystal's structure and ground state.", "Another structure of this formula, one from Alexandria in space group Immm, lies 64 meV per atom below the crystal.", "The magnetic order is undecided, since the lowest states are too close to rank with confidence. Only some starts reach its moments, and DFT often gives such a metal moments that the real one lacks, so this one's may not be real.", "Spin–orbit coupling takes the ground state's largest spin moment from 0.38 to 0.17 μB."]}, "run_times": {"this_property": ["Our DFT code, r²SCAN single point with Bader charges (12 atoms, 576 k-points, spin-polarised): 33 s on 16 vCPUs (AMD EPYC)."]}}